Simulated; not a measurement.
{"formula": "Ba3V4O13", "space_group": "C2/c", "property": "formation and cohesive energy", "units": {"formation energy": "eV per atom", "cohesive energy": "eV per atom"}, "notes": ["The measured volume is a single paper's, mostly at room temperature, and other papers' can differ from it by 1 or 2%.", "These energies are for 0 K, without zero-point motion, and without spin–orbit coupling unless their method names it.", "The starting structure is a measured one from the Crystallography Open Database, with 40 atoms in the primitive cell.", "The ground states with a U are in PBE+U (U = 2.4 eV on V).", "A method without structure_from relaxed the crystal itself. Its time sums all of its runs on this crystal, with any search of magnetic orders. A method with structure_from starts from that ground state, whose runs its time leaves out, and so does one with relaxed_again_from, which then relaxes the crystal by its own method. Runs on elements and free atoms, which many crystals share, are mostly left out too. Machines differ, so like runs' times can differ severalfold. K-points are counted before symmetry."], "caution": "Some of these results are doubtful; see the notes after them.", "calculated": {"the local density approximation": [{"method": "LDA", "program": "dft", "notes": ["Its PAW files were made for PBE, and in tests two programs' LDA formation energies typically differed by 0.01 eV per atom, and by 0.02 in oxides."], "values": {"formation energy": -2.988}, "volume_above_measured_percent": -5.6, "vCPU_hours": 0.55, "longest_run": "LDA relaxation (40 atoms, 12 k-points, 7 steps): 20 s on 16 vCPUs (AMD EPYC)"}], "GGAs": [{"method": "BLYP", "program": "dft", "caution": "Some of these results are doubtful; see the notes after them.", "values": {"formation energy": -2.923}, "volume_above_measured_percent": 10.3, "vCPU_hours": 0.55, "longest_run": "BLYP single point with band energies (40 atoms, 18 k-points, bands at 29 k-points): 33 s on 16 vCPUs (AMD EPYC)"}, {"method": "PBE", "program": "dft", "caution": "Some of these results are doubtful; see the notes after them.", "values": {"formation energy": -2.756}, "volume_above_measured_percent": 5.3, "vCPU_hours": 0.64, "longest_run": "PBE single point with band energies (40 atoms, 18 k-points, bands at 43 k-points): 25 s on 16 vCPUs (Intel Xeon)"}, {"method": "PBEsol", "program": "dft", "values": {"formation energy": -2.775}, "volume_above_measured_percent": -0.5, "vCPU_hours": 0.56, "longest_run": "PBEsol relaxation (40 atoms, 12 k-points, 8 steps): 26 s on 16 vCPUs (AMD EPYC)"}, {"method": "revPBE", "program": "dft", "caution": "Some of these results are doubtful; see the notes after them.", "values": {"formation energy": -2.652}, "volume_above_measured_percent": 10.8, "vCPU_hours": 0.71, "longest_run": "revPBE single point with band energies (40 atoms, 18 k-points, bands at 37 k-points): 43 s on 16 vCPUs (AMD EPYC)"}, {"method": "RPBE", "program": "dft", "caution": "Some of these results are doubtful; see the notes after them.", "values": {"formation energy": -2.658}, "volume_above_measured_percent": 12.2, "vCPU_hours": 0.61, "longest_run": "RPBE relaxation (40 atoms, 18 k-points, 10 steps): 30 s on 16 vCPUs (AMD EPYC)"}], "GGAs with dispersion forces": [{"method": "PBE+D3", "program": "dft", "values": {"formation energy": -2.744}, "volume_above_measured_percent": 1.3, "vCPU_hours": 0.51, "longest_run": "PBE+D3 relaxation (40 atoms, 12 k-points, 7 steps): 21 s on 16 vCPUs (AMD EPYC)"}, {"method": "revPBE+D3", "program": "dft", "values": {"formation energy": -2.624}, "volume_above_measured_percent": 2.2, "vCPU_hours": 0.55, "longest_run": "revPBE+D3 relaxation (40 atoms, 18 k-points, 8 steps): 33 s on 16 vCPUs (AMD EPYC)"}], "meta-GGAs": [{"method": "r²SCAN", "program": "dft", "values": {"formation energy": -2.955, "cohesive energy": 6.04}, "volume_above_measured_percent": 1.2, "vCPU_hours": 0.3, "H100_GPU_hours": 0.0026, "longest_run": "r²SCAN single point (40 atoms, 60 k-points): 38 s on 4 vCPUs (AMD EPYC 9R45)"}, {"method": "r²SCAN+D3", "program": "dft", "values": {"formation energy": -2.953}, "volume_above_measured_percent": -0.7, "vCPU_hours": 0.53, "longest_run": "r²SCAN+D3 single point with band energies (40 atoms, 18 k-points, bands at 33 k-points): 25 s on 16 vCPUs (AMD EPYC)"}, {"method": "r²SCAN+D4", "program": "dft", "values": {"formation energy": -2.986}, "volume_above_measured_percent": -0.1, "vCPU_hours": 0.52, "longest_run": "r²SCAN+D4 single point with band energies (40 atoms, 18 k-points, bands at 46 k-points): 25 s on 16 vCPUs (Intel Xeon)"}, {"method": "r²SCAN+rVV10", "program": "dft", "values": {"formation energy": -2.982, "cohesive energy": 6.15}, "volume_above_measured_percent": -1.4, "vCPU_hours": 0.63, "longest_run": "r²SCAN+rVV10 relaxation (40 atoms, 12 k-points, 7 steps): 26 s on 16 vCPUs (AMD EPYC)"}], "functionals with a Hubbard U": [{"method": "PBE+U", "program": "dft", "is_fitted_to_such_measurements": true, "notes": ["The reference energies of O₂, F₂, Cl₂ and each metal with a U, and most values of U, were fitted to measured formation enthalpies, which may have included this crystal's."], "caution": "Some of these results are doubtful; see the notes after them.", "values": {"formation energy": -2.853}, "volume_above_measured_percent": 5.7, "vCPU_hours": 0.59, "longest_run": "PBE+U single point with band energies (40 atoms, 48 k-points, bands at 45 k-points): 24 s on 16 vCPUs (AMD EPYC)"}], "hybrid functionals": [{"method": "HSE06", "program": "dft", "values": {"formation energy": -2.826}, "volume_above_measured_percent": 2.7, "vCPU_hours": 1.2, "H100_GPU_hours": 0.0012, "longest_run": "HSE06 relaxation (40 atoms, 6 k-points, 8 steps): 92 s on 16 vCPUs (AMD EPYC)", "notes_on_the_results": {"notes": ["Its formation energy is from bcc Ba (space group Im-3m), bcc V (space group Im-3m, ferromagnetic in the lowest state that our search found in HSE06, unlike the real metal; the moments lower it by about 35 meV per atom) and O₂ molecules."]}}, {"method": "HSE06+D3", "program": "dft", "values": {"formation energy": -2.796}, "volume_above_measured_percent": -2.2, "vCPU_hours": 1.3, "longest_run": "HSE06+D3 relaxation (40 atoms, 6 k-points, 7 steps): 65 s on 16 vCPUs (AMD EPYC)", "notes_on_the_results": {"notes": ["Its formation energy is from bcc Ba (space group Im-3m), bcc V (space group Im-3m, ferromagnetic in the lowest state that our search found in HSE06+D3, unlike the real metal; the moments lower it by about 35 meV per atom) and O₂ molecules."]}}, {"method": "HSEsol", "program": "dft", "values": {"formation energy": -2.863}, "volume_above_measured_percent": -1.4, "vCPU_hours": 5.3, "H100_GPU_hours": 0.0012, "longest_run": "HSEsol relaxation (40 atoms, 6 k-points, 9 steps): 11 min on 16 vCPUs (AMD EPYC)", "notes_on_the_results": {"notes": ["Its formation energy is from bcc Ba (space group Im-3m), bcc V (space group Im-3m, ferromagnetic in the lowest state that our search found in HSEsol, unlike the real metal) and O₂ molecules."]}}, {"method": "r²SCAN0", "program": "dft", "values": {"formation energy": -2.967}, "volume_above_measured_percent": 0.0, "vCPU_hours": 1.4, "H100_GPU_hours": 0.0012, "longest_run": "r²SCAN0 relaxation (40 atoms, 6 k-points, 8 steps): 1.9 min on 16 vCPUs (Intel Xeon)", "notes_on_the_results": {"notes": ["Its formation energy is from bcc Ba (space group Im-3m), bcc V (space group Im-3m, ferromagnetic in the lowest state that our search found in r²SCAN0, unlike the real metal) and O₂ molecules."]}}]}, "notes_on_the_results": {"notes_on_several_methods": [{"methods": ["BLYP", "PBE", "revPBE", "RPBE", "PBE+U"], "note": "Its relaxation moved far from the starting structure, so its bonding may differ from the real crystal's."}]}}